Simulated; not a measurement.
{"formula": "Be3(AsO4)2·2H2O", "space_group": "C2/c", "property": "elastic stiffness", "method": {"name": "r²SCAN, from the stresses under strains of about 1% with the atoms relaxed, at 0 K", "program": "dft", "known_error": "In our tests of r²SCAN on semiconductors and insulators without moments, the bulk modulus was typically 6% from the measured one (167 crystals), and the shear modulus 4%, mostly too high (57)."}, "notes": ["The constants are the independent ones, in Voigt's notation, with x along a and y in the plane of a and b.", "The first three moduli are a polycrystal's, as Hill's means of Reuss's and Voigt's bounds, and they give the sound speeds and the Debye temperature. The hydrostatic bulk modulus is a single crystal's, in the limit of zero pressure. The minimum conductivity is Cahill's estimate of what vibrations alone would carry in the same solid fully disordered, at high temperature, and isn't the crystal's.", "An elastically stable crystal can still have unstable vibrations.", "The remaining notes are on the crystal's structure and ground state.", "The gap in r²SCAN is typically 20 to 30% too narrow, by our tests."], "values": {"bulk_modulus_GPa": 46.6, "shear_modulus_GPa": 33.5, "young_modulus_GPa": 81.1, "poisson_ratio": 0.21, "elastically_stable": true, "elastic_constants_GPa": {"C11": 99.1, "C12": 13.4, "C13": 41.5, "C22": 109, "C23": 16.0, "C33": 122, "C44": 31.5, "C55": 52.6, "C66": 17.7, "C15": 39.7, "C25": 3.5, "C35": 24.8, "C46": -1.6}, "density_g_per_cm3": 3.02, "hydrostatic_bulk_modulus_GPa": 40.8, "bulk_modulus_bounds_GPa": [40.8, 52.4], "shear_modulus_bounds_GPa": [29.4, 37.6], "universal_anisotropy_index": 1.7, "bulk_over_shear_modulus": 1.39, "young_moduli_along_x_y_z_GPa": [63.9, 106, 102], "linear_compressibilities_along_x_y_z_per_TPa": [11.4, 7.32, 5.76], "longitudinal_sound_speed_km_per_s": 5.5, "transverse_sound_speed_km_per_s": 3.33, "mean_sound_speed_km_per_s": 3.68, "debye_temperature_K": 511, "minimum_lattice_thermal_conductivity_W_per_m_K": 1.5}, "structure": {"cell": {"a": 16.351, "b": 4.655, "c": 9.877, "beta": 93.78}, "sites": [["Be", "4e", 0, 0.1916, 0.25], ["Be", "8f", 0.2472, 0.0543, 0.1611], ["H", "8f", 0.0647, 0.3983, 0.6909], ["H", "8f", 0.0935, 0.3316, 0.1052], ["As", "8f", 0.1545, 0.0522, 0.4018], ["O", "8f", 0.0479, 0.418, 0.1519], ["O", "8f", 0.0609, 0.0224, 0.8337], ["O", "8f", 0.1645, 0.0751, 0.0606], ["O", "8f", 0.1764, 0.4024, 0.3995], ["O", "8f", 0.2244, 0.1108, 0.8021]], "relaxed_in": "r²SCAN", "starting_structure": "a measured one from the Crystallography Open Database"}, "ground_state": {"method": "r²SCAN", "program": "dft", "energy_above_hull_meV_per_atom": 0, "magnetic_order": "none"}, "run_times": {"this_property": ["r²SCAN relaxation in a fixed cell for the elastic constants, 9 runs (38 atoms, 60 k-points): from 11 s (2 steps) to 74 s (7 steps) on 16 vCPUs, summing to 4.7 min."]}}